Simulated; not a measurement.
{"formula": "Sc4ZrCo", "space_group": "C2/m", "property": "Bader charges", "method": {"name": "r²SCAN, with Bader's analysis of the density", "program": "our DFT code", "known_error": "In our tests on over 100 crystals, our DFT code's and VASP's mean charges of an element differed by 0.01 e in the median, and by about 0.3 e at most, in perchlorates, where our DFT code's match a calculation with all the electrons."}, "notes": ["Sites are numbered by element in the order of the structure's list, and are given only where an element's atoms differ by 0.05 e or more.", "A Bader charge is not an oxidation state: in a salt it's usually smaller, and in an alloy it also counts how the atoms share the space.", "Our own script averages the atoms' charges, and gives any maximum of the density on a bond between two like atoms of a non-metal or metalloid to those atoms.", "Electrons between the atoms, as in an electride, count as an atom's unless the density has a maximum there.", "The remaining notes are on the crystal's structure and ground state.", "r²SCAN puts the magnetic metals Cr, Fe and Co too low in energy beside many of their compounds, so one that has been made can seem unstable, most of all where that element is among its competing phases.", "r²SCAN can give a metal moments that are too large, or that the real one lacks, and can choose the wrong order."], "structure": {"cell": {"a": 11.097, "b": 3.271, "c": 7.613, "beta": 111.46}, "sites": [["Sc", "4i", 0.3337, 0, 0.2056], ["Sc", "4i", 0.3682, 0, 0.6352], ["Zr", "2a", 0, 0, 0], ["Co", "2c", 0, 0, 0.5]], "relaxed_in": "r²SCAN", "starting_structure": "a calculated one from the Alexandria database"}, "values": {"mean_charges_e": {"Sc": 1.04, "Zr": -1.61, "Co": -2.54}, "charges_of_unlike_sites_e": {"Sc1": 1.09, "Sc2": 0.98}, "mean_basin_volumes_Å3": {"Sc": 15.3, "Zr": 38.4, "Co": 29.1}}, "ground_state": {"method": "r²SCAN", "program": "our DFT code", "energy_above_hull_meV_per_atom": 57, "magnetic_order": "ferrimagnetic"}, "run_times": {"this_property": ["Our DFT code, r²SCAN single point with Bader charges (6 atoms, 960 k-points, spin-polarised): 8.1 min on 16 vCPUs (AMD EPYC)."]}}